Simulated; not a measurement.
{"formula": "MgCu4Sn", "space_group": "F-43m", "property": "phonon-limited electrical resistivity", "method": {"name": "Harmonic phonons and their coupling to the electrons by linear response in r²SCAN, without spin–orbit coupling, and then the Boltzmann equation, whose result our own script scales to the converged plasma energy", "program": "dft", "known_error": "In our tests it gave 0.35 to 1.6 times the measured resistivities of 37 compounds, and typically 0.85 times."}, "notes": ["The mesh of phonons stands for a supercell 12 Å wide. The electrons' smearing of 0.4 eV, with which the phonons were calculated, can hide a weak charge-density wave. For the sums over the Fermi surface, the phonons and their coupling were interpolated onto a much denser mesh.", "The wire is a square one along an edge of the cubic cell, whose walls scatter every electron diffusely. Wires in other directions may differ: in our two tests on cubic metals, they gave up to 7% more in NiAl, and about twice as much in ReO₃.", "In our tests on 20 superconductors, λ in r²SCAN was typically 1.5 times the value inferred from experiment."], "caution": "Some of these results are doubtful; see the notes after them.", "values": {"resistivity_300K_microohm_cm": 9.7, "resistivity_rise_300K_percent_per_K": 0.35, "resistivity_77K_microohm_cm": 1.8, "resistivity_of_8nm_wire_along_best_of_three_axes_300K_microohm_cm": 38, "current_weighted_mean_free_path_300K_nm": 26, "drude_lifetime_300K_fs": 28, "electronic_thermal_conductivity_by_wiedemann_franz_300K_W_per_m_K": 76, "plasma_energy_eV": 4.3, "root_mean_square_fermi_speed_1e6_m_per_s": 0.83, "states_of_both_spins_at_fermi_level_per_eV_per_atom": 0.14, "electron_phonon_coupling_lambda": 0.15, "transport_electron_phonon_coupling": 0.15, "phonon_energy_below_which_half_of_the_transport_coupling_lies_meV": 12, "phonon_energy_below_which_half_of_the_resistivity_at_77K_lies_meV": 11}, "structure": {"cell": {"a": 6.989}, "sites": [["Mg", "4a", 0, 0, 0], ["Cu", "16e", 0.6255, 0.6255, 0.6255], ["Sn", "4c", 0.25, 0.25, 0.25]], "relaxed_in": "r²SCAN", "starting_structure": "a calculated one from the Materials Project"}, "ground_state": {"method": "r²SCAN", "program": "dft", "energy_above_hull_meV_per_atom": 0, "magnetic_order": "none"}, "notes_on_the_results": {"notes": ["In μΩ cm, the resistivity is 1207 times the transport coupling, λ_tr, over the square of the plasma energy in eV, times 0.97 for how fully 300 K excites the phonons, and times 0.98 for the rest: the current favours the states that scatter least, and the bands change within kT of the Fermi level. The rise with temperature and the value at 77 K are by Ziman's formula, which at 77 K lay 10 to 80% above the full Boltzmann equation in our tests.", "The mean free path isn't scaled to the converged plasma energy, and its convergence with the mesh for the Fermi surface wasn't checked. With an eighth of the points on the mesh for the Fermi surface, the resistivity comes out within 1%, and the wire's differs by 6%. The full mesh's density of states is within 3% of the converged one. The phonons' own mesh wasn't refined. At q = (0.5, 0.5, 0.5) in the reciprocal axes of the cell that is given, where a distortion would double the primitive cell, the phonons are merely interpolated, so an instability there could be missed."]}, "run_times": {"this_property": ["r²SCAN single point, 2 runs (6 atoms): 8 s (5×5×5 k-mesh) and 10 s (1,024 k-points) on 4 vCPUs (AMD EPYC).", "r²SCAN relaxation (6 atoms, 432 k-points, 2 steps): 12 s on 4 vCPUs (AMD EPYC).", "r²SCAN DFPT electron–phonon coupling with its ground state, Boltzmann resistivity and Eliashberg equations (6 atoms, 432 k-points, 16-point q-mesh, 8,192-point fine k- and q-mesh): 34 min on 16 vCPUs (AMD EPYC).", "Together these used 9.1 vCPU-hours."]}}